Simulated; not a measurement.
{"formula": "LaRh2AsP", "space_group": "P4/nmm", "property": "plasma frequency and Fermi velocity", "method": {"name": "r²SCAN", "program": "The DFT code and BoltzTraP2 26.3.1", "known_error": "In our tests on 28 metals, its plasma frequencies missed the measured ones by 13% in the median and were mostly too high, most of all in the magnets Fe and FeSn, at 1.7 and 2.6 times the measured."}, "notes": ["BoltzTraP2 interpolated the bands from 1792 irreducible k-points. The sums over the Fermi surface are at 300 K, without spin–orbit coupling. The plasma frequency is Drude's, unscreened. All electrons are taken to have one mean free path λ, which isn't calculated. Correlations that make electrons heavier are left out."], "values": {"plasma_frequency_eV": 3.27, "rms_fermi_velocity_1e5_m_per_s": 3.91, "resistivity_times_mean_free_path_1e-16_ohm_m2": 19.9, "lowest_plasma_frequency_eV": 2.17, "highest_plasma_frequency_eV": 3.7, "resistivity_times_mean_free_path_along_best_axis_1e-16_ohm_m2": 16.0, "resistivity_times_mean_free_path_along_worst_axis_1e-16_ohm_m2": 38.7}, "structure": {"origin_choice": 2, "cell": {"a": 4.269, "c": 9.772}, "sites": [["La", "2c", 0.25, 0.25, 0.2631], ["Rh", "2a", 0.75, 0.25, 0], ["Rh", "2c", 0.25, 0.25, 0.6015], ["As", "2c", 0.25, 0.25, 0.8597], ["P", "2b", 0.75, 0.25, 0.5]], "relaxed_in": "r²SCAN", "starting_structure": "a calculated one from the Open Quantum Materials Database"}, "ground_state": {"method": "r²SCAN", "program": "dft", "energy_above_hull_meV_per_atom": 66, "magnetic_order": "none"}, "notes_on_the_results": {"notes": ["The plasma frequency is 3.70 eV in the ab plane and 2.17 along c, with a root mean square of 3.27. On their own k-mesh, these sums have 0.48 states per eV and atom at the Fermi level.", "The resistivity times λ is 16.0 × 10⁻¹⁶ Ω m² in the ab plane and 38.7 along c, with a harmonic mean of 19.9."]}, "run_times": {"this_property": ["r²SCAN single point with band energies (10 atoms, 256 k-points, bands at 50 k-points): 15 s on 4 vCPUs (AMD EPYC).", "r²SCAN single point with band energies, 9 runs (10 atoms, 256 k-points): from 11 s (bands at 320 k-points) to 26 s (bands at 896 k-points) on 16 vCPUs (AMD EPYC), summing to 2.5 min.", "BoltzTraP2, band interpolation and Boltzmann transport, 5 runs (10 atoms): from 3 s (6 bands, 50 irreducible k-points) to 27 s (6 bands, 1,792 irreducible k-points) on 4 vCPUs (AMD EPYC), summing to 46 s.", "Together these used 43 vCPU-minutes."]}}